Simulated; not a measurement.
{"formula": "MgAg", "space_group": "Pm-3m", "property": "the elastic constants, and the bulk, shear and Young's moduli", "method": {"name": "small strains, starting from the crystal as relaxed in revPBE+D3", "program": "our DFT code", "run_in": "revPBE+D3", "as_run": ["Our DFT code strained the relaxed crystal, in revPBE+D3."], "in_general": "The cell is strained slightly along each independent direction, its atoms are relaxed, and the elastic constants are read from the stresses, in the ground state's own method and magnetic order. The moduli are Hill's means for a dense polycrystal at 0 K. They say how a perfect crystal gives at first, and nothing of when it yields or breaks. Our DFT code, VASP or ABINIT gives the forces and stresses, and our own scripts fit the constants to them. Outside our DFT code they also relax the atoms, and they correct VASP's stress for its cutoff."}, "notes": ["Our DFT code strained the relaxed crystal, in revPBE+D3."], "caution": "Some of these results are doubtful; see the notes after them.", "values": {"bulk_modulus_in_GPa": 78, "shear_modulus_in_GPa": 37, "Young's_modulus_in_GPa": 96}, "structure": {"cell": {"a": 3.241}, "sites": [["Mg", "1a", 0, 0, 0], ["Ag", "1b", 0.5, 0.5, 0.5]], "relaxed_in": "revPBE+D3", "starting_structure": "a measured one from the Crystallography Open Database"}, "notes_on_the_results": {"notes": ["Elastic constants in GPa (atoms relaxed under strains of about 2%): C₁₁ = 99.5, C₁₂ = 67.7, C₄₄ = 64.8.", "A polycrystal, by Hill's mean: bulk modulus 78.3 GPa, shear modulus 37.1 GPa, Young's modulus 96.2 GPa, Poisson's ratio 0.30. The crystal is so anisotropic that the mean is only a rough guide, since Reuss's and Voigt's bounds put the shear modulus between 29.0 and 45.3 GPa."]}, "run_times": {"this_calculation": ["Our DFT code, revPBE+D3 relaxation in a fixed cell for the elastic constants, 2 runs (2 atoms, 25×25×25 k-mesh, 1 step): 3 to 4 s each on 16 vCPUs (AMD EPYC)."]}}